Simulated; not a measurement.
{"formula": "CrNi15Zn4", "space_group": "P4/mmm", "property": "Bader charges", "method": {"name": "r²SCAN, with Bader's analysis of the density", "program": "our DFT code", "known_error": "In our tests on over 100 crystals, our DFT code's and VASP's mean charges of an element differed by 0.01 e in the median, and by about 0.3 e at most, in perchlorates, where our DFT code's match a calculation with all the electrons."}, "notes": ["Sites are numbered by element in the order of the structure's list, and are given only where an element's atoms differ by 0.05 e or more.", "A Bader charge is not an oxidation state: in a salt it's usually smaller, and in an alloy it also counts how the atoms share the space.", "Our own script averages the atoms' charges, and gives any maximum of the density on a bond between two like atoms of a non-metal or metalloid to those atoms.", "Electrons between the atoms, as in an electride, count as an atom's unless the density has a maximum there.", "The remaining notes are on the crystal's structure and ground state.", "r²SCAN puts the magnetic metals Cr, Fe and Co too low in energy beside many of their compounds, so one that has been made can seem unstable, most of all where that element is among its competing phases.", "r²SCAN can give a metal moments that are too large, or that the real one lacks, and can choose the wrong order."], "structure": {"cell": {"a": 3.527, "c": 17.667}, "sites": [["Cr", "1a", 0, 0, 0], ["Ni", "1c", 0.5, 0.5, 0], ["Ni", "2e", 0, 0.5, 0.5], ["Ni", "2h", 0.5, 0.5, 0.1993], ["Ni", "2h", 0.5, 0.5, 0.3998], ["Ni", "4i", 0, 0.5, 0.0988], ["Ni", "4i", 0, 0.5, 0.2995], ["Zn", "2g", 0, 0, 0.2002], ["Zn", "2g", 0, 0, 0.3999]], "relaxed_in": "r²SCAN", "starting_structure": "a calculated one from the Alexandria database"}, "values": {"mean_charges_e": {"Cr": 0.87, "Ni": -0.14, "Zn": 0.31}, "charges_of_unlike_sites_e": {"Ni1": -0.27, "Ni2": -0.11, "Ni3": -0.1, "Ni4": -0.11, "Ni5": -0.2, "Ni6": -0.1}, "mean_basin_volumes_Å3": {"Cr": 9.6, "Ni": 11.2, "Zn": 10.4}}, "ground_state": {"method": "r²SCAN", "program": "our DFT code", "energy_above_hull_meV_per_atom": 13, "magnetic_order": "ferrimagnetic"}, "run_times": {"this_property": ["Our DFT code, r²SCAN single point with Bader charges (20 atoms, 1,014 k-points, spin-polarised): 3.4 min on 16 vCPUs (Intel Xeon)."]}}